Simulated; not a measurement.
{"formula": "C13H22SSi2", "space_group": "P-1", "property": "band gap under pressure", "method": {"name": "r²SCAN+rVV10, from cells of slightly less and more volume with the shape and atoms relaxed, at 0 K", "program": "dft", "known_error": "In our tests of r²SCAN on nine mostly stiff crystals without moments, the gap's dE/d ln V was on average 1.0 eV from the measured one and its dE/dP 7 meV per GPa, though a soft crystal's error per GPa can be many times that."}, "notes": ["Its molecules, chains or layers are only weakly bound to one another, so the modulus, and any slope per GPa, is rough.", "The remaining notes are on the crystal's structure and ground state.", "In a crystal of molecules, the gap in r²SCAN+rVV10 was typically 35 to 45% narrower than by G₀W₀ in our tests."], "caution": "Some of these results are doubtful; see the notes after them.", "values": {"gap_slope_with_pressure_meV_per_GPa": -119, "gap_slope_with_log_volume_eV": 0.88, "least_direct_gap_slope_with_log_volume_eV": 0.74, "hydrostatic_bulk_modulus_GPa": 7.4}, "structure": {"cell": {"a": 7.26, "b": 9.185, "c": 11.915, "alpha": 91.41, "beta": 96.92, "gamma": 100.42}, "sites": [["Si", "2i", 0.0922, 0.121, 0.3371], ["Si", "2i", 0.3137, 0.7085, 0.0412], ["C", "2i", 0.1387, 0.8346, 0.0448], ["C", "2i", 0.1572, 0.9783, 0.6992], ["C", "2i", 0.1166, 0.2487, 0.4617], ["C", "2i", 0.1509, 0.3332, 0.5452], ["C", "2i", 0.1424, 0.3915, 0.7434], ["C", "2i", 0.1666, 0.2335, 0.2174], ["C", "2i", 0.1942, 0.4324, 0.6402], ["C", "2i", 0.1872, 0.4851, 0.8407], ["C", "2i", 0.2535, 0.9873, 0.376], ["C", "2i", 0.2291, 0.5681, 0.9254], ["C", "2i", 0.3493, 0.6214, 0.1797], ["C", "2i", 0.3299, 0.6216, 0.4764], ["C", "2i", 0.4552, 0.1879, 0.9922], ["H", "2i", 0.002, 0.2279, 0.9478], ["H", "2i", 0.1818, 0.9144, 0.1169], ["H", "2i", 0.1293, 0.8975, 0.9684], ["H", "2i", 0.1666, 0.049, 0.7757], ["H", "2i", 0.0699, 0.3094, 0.1944], ["H", "2i", 0.2164, 0.5694, 0.2078], ["H", "2i", 0.191, 0.6295, 0.4338], ["H", "2i", 0.2071, 0.049, 0.6327], ["H", "2i", 0.065, 0.2798, 0.7492], ["H", "2i", 0.2511, 0.8989, 0.7172], ["H", "2i", 0.1667, 0.1622, 0.1428], ["H", "2i", 0.2141, 0.927, 0.45], ["H", "2i", 0.2469, 0.9052, 0.3068], ["H", "2i", 0.4226, 0.7063, 0.2439], ["H", "2i", 0.4297, 0.723, 0.4666], ["H", "2i", 0.3086, 0.2984, 0.2389], ["H", "2i", 0.3531, 0.262, 0.9914], ["H", "2i", 0.3796, 0.5279, 0.4405], ["H", "2i", 0.4376, 0.5375, 0.1752], ["H", "2i", 0.4003, 0.0446, 0.3949], ["H", "2i", 0.3993, 0.0966, 0.9298], ["H", "2i", 0.4689, 0.1416, 0.0757], ["S", "2i", 0.3257, 0.6103, 0.6269]], "relaxed_in": "r²SCAN+rVV10", "starting_structure": "a measured one from the Crystallography Open Database"}, "ground_state": {"method": "r²SCAN+rVV10", "program": "dft", "energy_above_hull_meV_per_atom": 195, "band_gap_eV": 2.21, "magnetic_order": "none"}, "notes_on_the_results": {"notes": ["With 2% less and more volume (steps of 0.02 in ln V), and the shape and atoms relaxed, the pressure changes by +0.16 and −0.14 GPa, which is a bulk modulus of 7.4 GPa. Each 1% of volume changes a by 0.42%, b by 0.35% and c by 0.21%, and the angles too.", "The r²SCAN+rVV10 gap changes by −18 meV when squeezed and by +17 meV when stretched, so dE/d ln V is 0.88 eV and dE/dP is −119.3 meV per GPa.", "The least direct gap changes by −15 meV when squeezed and by +15 meV when stretched, so its dE/d ln V is 0.74 eV and its dE/dP is −99.8 meV per GPa.", "A slope of under 1 eV in the volume is within the method's error, so even its sign is unsure.", "The remaining notes are on the crystal's structure and ground state.", "The crystal's relaxation moved far from the starting structure.", "Its volume ends 8% smaller than in the measured structure from which it began. The calculation leaves out thermal and zero-point expansion."]}, "run_times": {"this_property": ["r²SCAN+rVV10 relaxation in a fixed cell, 11 runs (76 atoms, 60 k-points): from 28 s (4 steps) to 4.2 min (9 steps) on 16 vCPUs, summing to 24 min.", "r²SCAN+rVV10 single point with band energies, 3 runs (76 atoms, 18 k-points, bands at 29 k-points): 12 to 27 s each on 16 vCPUs, summing to 64 s.", "Together these used 6.6 vCPU-hours."]}}